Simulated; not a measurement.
{"formula": "Ba5P3", "space_group": "P6_3/mcm", "property": "magnetic ground state among collinear orders", "method": {"name": "r²SCAN+rVV10", "program": "dft", "known_error": "On insulators without a U in our tests, it told rightly whether a magnet has a net moment or is an antiferromagnet in 124 of 135, missed measured ordered moments by 0.4 μB on average, and gave an order to 9 of 22 that really have none. Its competing phases and elements may have used any of our builds. Put on one zero, their energies agreed within 0.13 meV per atom in nine of ten, but about one magnetic run in fifty ended in another state."}, "notes": ["The moments are spins alone, and a site's is that within a sphere whose radius is about 0.4 of its atom's shortest bond.", "A label such as Ba2 counts that element's sites, in the structure's order."], "caution": "Some of these results are doubtful; see the notes after them.", "values": {"magnetic_order": "antiferromagnetic", "kind_of_order_is_decided_in_this_method": false, "net_moment_μB_per_formula_unit": 0.0, "site_moments_μB": {"Ba2": [0.05, -0.05, 0.0], "P": [0.01, -0.01, 0.0]}, "list_of_orders": [{"order": "the ground state's order (spins opposed in 2/3 of the Ba2–Ba2 pairs at 6.04 Å)", "energy_meV_per_magnetic_atom": -12.1}, {"order": "spins opposed in 2/3 of the Ba2–Ba2 pairs at 5.85 Å and 2/3 at 6.04 Å", "energy_meV_per_magnetic_atom": -10.4}, {"order": "an opposed order", "energy_meV_per_magnetic_atom": -3.2}, {"order": "parallel spins", "energy_meV_per_magnetic_atom": 0}]}, "structure": {"cell": {"a": 9.258, "c": 7.534}, "sites": [["Ba", "4d", "1/3", "2/3", 0], ["Ba", "6g", 0.2583, 0, 0.25], ["P", "6g", 0.6072, 0, 0.25]], "relaxed_in": "r²SCAN+rVV10", "starting_structure": "a calculated one from the Alexandria database"}, "ground_state": {"method": "r²SCAN+rVV10", "program": "dft", "energy_above_hull_meV_per_atom": 0}, "notes_on_the_results": {"notes": ["Another order may be lowest once the structure distorts, so the kind of order isn't decided.", "By their coarse meshes of k-points, the list's energies can be several meV off.", "Spins are parallel out to 4.14 Å, and opposed in 2/3 of the Ba2–Ba2 pairs at 6.04 Å and in all at 7.53 Å. Each spin is spread over several atoms or lies between them. The spin density's absolute value adds up to 0.89 μB per formula unit, and the moments within atomic spheres, without their signs, to 0.09. The state that counts as parallel spins has a net moment of 1.00 μB per formula unit.", "This is the lowest state found from 17 collinear starts. The list's distances and energies, per magnetic atom, are from rougher runs with fewer k-points, on the structure relaxed from parallel spins. With the full k-points, and relaxed only where that promised a gain, this state lies 6.8 meV per magnetic atom below parallel spins. Relaxing this order promised next to no gain, so its structure is the one to which the parallel start relaxed. Most of the moment lies outside the spheres of the atoms that count as magnetic, so these energies aren't couplings between those atoms' spins. The list leaves out the starts that lost their opposed spins, or that were compared only on other k-points. On the structure relaxed from parallel spins, this order lies 6.8 meV per magnetic atom below them with the full k-points, and 6.8 below them with a finer mesh. The atoms that count as magnetic here are 3/10 of the Ba.", "In a separate calculation of its elastic constants, with parallel spins, a strained cell relaxed to 7 meV per atom below this state, so the crystal would distort."]}}